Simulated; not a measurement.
{"formula": "Sm3Cu3Sb4", "space_group": "I-43d", "property": "phonon spectrum", "method": {"name": "harmonic phonons by finite displacements in r²SCAN", "program": "Our DFT code for the forces and phonopy 4.13 for the interpolation, with our own scripts for the force constants and sums", "known_error": "In our tests of r²SCAN on insulators without moments, the highest optical frequency at Γ, without any longitudinal shift, was typically 1.3% from the measured one (91 crystals) and the entropy at 298 K 1.2% (62), with nine in ten within about 6 and 4%, but one soft polar mode was 30% too low."}, "notes": ["The force constants are from frozen waves at 3 distinct wavevectors, on a superlattice that is at least 16 Å across.", "The LO–TO splitting is from Born charges and ε∞ found by perturbation theory in our DFT code with r²SCAN.", "The sums over the modes are given whether or not the crystal survives to each temperature, and leave out anharmonicity and thermal expansion.", "The sums also lack the part of the 4f electrons that are held in the core.", "An instability between the calculated wavevectors could be missed, as could a weak one to a uniform strain.", "The Debye temperature is that of a Debye spectrum with the same mean frequency, and can lie far from the usual one, which rests on the sound waves.", "The dispersion's lines are in the reciprocal axes of the conventional cell, and run from Γ up to the wave that doubles the primitive cell. A point with * is interpolated, which is least sure for the lowest branches, and can make a real mode imaginary. At ζ = 0 the longitudinal modes have their shift for that direction.", "Our tests of these vibrations against measurement had no crystal with a partly filled 4f shell in the core.", "The values leave out spin–orbit coupling.", "The remaining notes are on the crystal's structure and ground state.", "Sm is calculated as trivalent, with its 4f electrons held in the core, so their moment and levels are left out. Its PAW file is pslibrary's, regenerated with an added f projector that was set by agreement with VASP.", "Sm's empty 4f level may really lie below the conduction band, and narrow the gap.", "With spin–orbit coupling a gap in r²SCAN is usually too narrow, so it needn't be nearer the real one than the gap without.", "The ground state's values with spin–orbit coupling are our DFT code's without it, plus the changes that VASP finds in r²SCAN, since our DFT code can't add it with our PAW files that hold 4f electrons in the core."], "caution": "The crystal's structure or ground state is in some doubt; see the notes after the results.", "structure": {"cell": {"a": 9.663}, "sites": [["Sm", "12a", 0.375, 0, 0.25], ["Cu", "12b", 0.875, 0, 0.25], ["Sb", "16c", 0.0786, 0.0786, 0.0786]], "relaxed_in": "r²SCAN", "starting_structure": "a calculated one from the Materials Project"}, "values": {"has_imaginary_modes": false, "highest_frequency_cm-1": 193, "optical_frequencies_at_gamma_cm-1": [68, 72, 72, 75, 75, 75, 87, 87, 87, 94, 94, 94, 98, 98, 98, 102, 102, 103, 105, 105, 105, 106, 106, 106, 109, 109, 109, 127, 127, 127, 130, 130, 130, 133, 146, 146, 146, 146, 146, 159, 159, 159, 161, 161, 161, 170, 170, 170, 170, 170, 170, 171, 190, 190, 190, 192, 192], "frequencies_at_zone_boundary_cm-1": {"N": [54, 54, 55, 55, 68, 68, 73, 73, 80, 80, 83, 83, 89, 89, 92, 92, 98, 98, 104, 104, 108, 108, 111, 111, 111, 111, 117, 117, 120, 120, 120, 120, 122, 122, 125, 125, 125, 125, 143, 143, 147, 147, 157, 157, 161, 161, 166, 166, 167, 167, 170, 170, 170, 170, 183, 183, 190, 190, 193, 193], "H": [65, 65, 65, 65, 65, 65, 72, 72, 72, 72, 74, 74, 99, 99, 99, 99, 99, 99, 113, 113, 113, 113, 113, 113, 115, 115, 115, 115, 115, 115, 118, 118, 118, 118, 120, 120, 134, 134, 134, 134, 134, 134, 161, 161, 163, 163, 163, 163, 163, 163, 169, 169, 169, 169, 190, 190, 190, 190, 190, 190]}, "dispersion_cm-1": {"(ζ, 0, 0)": {"ζ = 0": [0, 0, 0, 68, 72, 72, 75, 75, 78, 87, 87, 87, 94, 94, 94, 98, 98, 98, 102, 102, 103, 105, 105, 105, 106, 106, 106, 109, 109, 109, 127, 127, 127, 130, 130, 133, 141, 146, 146, 146, 146, 146, 159, 159, 159, 161, 161, 161, 170, 170, 170, 170, 170, 170, 171, 190, 190, 190, 192, 192], "ζ = 1/2*": [40, 40, 63, 66, 69, 70, 71, 71, 77, 79, 79, 87, 87, 87, 91, 99, 99, 100, 104, 107, 107, 107, 109, 109, 110, 110, 113, 115, 115, 116, 123, 124, 124, 125, 125, 125, 132, 137, 140, 140, 140, 151, 157, 157, 159, 160, 165, 165, 167, 168, 168, 168, 171, 171, 179, 189, 190, 190, 191, 193], "ζ = 1": [65, 65, 65, 65, 65, 65, 72, 72, 72, 72, 74, 74, 99, 99, 99, 99, 99, 99, 113, 113, 113, 113, 113, 113, 115, 115, 115, 115, 115, 115, 118, 118, 118, 118, 120, 120, 134, 134, 134, 134, 134, 134, 161, 161, 163, 163, 163, 163, 163, 163, 169, 169, 169, 169, 190, 190, 190, 190, 190, 190]}, "(ζ, ζ, 0)": {"ζ = 0": [0, 0, 0, 68, 72, 72, 75, 75, 78, 87, 87, 87, 94, 94, 94, 98, 98, 98, 102, 102, 103, 105, 105, 105, 106, 106, 106, 109, 109, 109, 127, 127, 127, 130, 130, 133, 141, 146, 146, 146, 146, 146, 159, 159, 159, 161, 161, 161, 170, 170, 170, 170, 170, 170, 171, 190, 190, 190, 192, 192], "ζ = 1/4*": [30, 30, 50, 65, 69, 70, 73, 74, 76, 81, 84, 87, 88, 90, 95, 96, 97, 99, 101, 104, 105, 106, 108, 109, 109, 110, 110, 112, 112, 114, 125, 126, 126, 127, 127, 128, 136, 136, 143, 144, 146, 149, 156, 156, 161, 161, 164, 164, 168, 168, 169, 169, 171, 171, 176, 189, 190, 190, 192, 193], "ζ = 1/2": [54, 54, 55, 55, 68, 68, 73, 73, 80, 80, 83, 83, 89, 89, 92, 92, 98, 98, 104, 104, 108, 108, 111, 111, 111, 111, 117, 117, 120, 120, 120, 120, 122, 122, 125, 125, 125, 125, 143, 143, 147, 147, 157, 157, 161, 161, 166, 166, 167, 167, 170, 170, 170, 170, 183, 183, 190, 190, 193, 193]}, "(ζ, ζ, ζ)": {"ζ = 0": [0, 0, 0, 68, 72, 72, 75, 75, 78, 87, 87, 87, 94, 94, 94, 98, 98, 98, 102, 102, 103, 105, 105, 105, 106, 106, 106, 109, 109, 109, 127, 127, 127, 130, 130, 133, 141, 146, 146, 146, 146, 146, 159, 159, 159, 161, 161, 161, 170, 170, 170, 170, 170, 170, 171, 190, 190, 190, 192, 192], "ζ = 1/2*": [59, 59, 61, 61, 61, 61, 68, 68, 82, 82, 82, 82, 82, 82, 100, 100, 100, 100, 106, 106, 106, 106, 109, 109, 118, 118, 119, 119, 119, 119, 120, 120, 121, 121, 121, 121, 129, 129, 129, 129, 147, 147, 162, 162, 162, 162, 167, 167, 167, 167, 168, 168, 170, 170, 186, 186, 186, 186, 193, 193], "ζ = 1": [65, 65, 65, 65, 65, 65, 72, 72, 72, 72, 74, 74, 99, 99, 99, 99, 99, 99, 113, 113, 113, 113, 113, 113, 115, 115, 115, 115, 115, 115, 118, 118, 118, 118, 120, 120, 134, 134, 134, 134, 134, 134, 161, 161, 163, 163, 163, 163, 163, 163, 169, 169, 169, 169, 190, 190, 190, 190, 190, 190]}}, "density_of_states": {"bin_width_cm-1": 10, "percent_of_modes": [0, 0, 0, 1, 1, 2, 5, 7, 7, 6, 9, 12, 12, 3, 5, 3, 14, 4, 6, 4]}, "mean_frequency_cm-1": 123, "mean_frequency_by_element_cm-1": {"Sm": 99, "Cu": 148, "Sb": 123}, "debye_temperature_of_the_mean_frequency_K": 236, "widest_gap_cm-1": 0, "zero_point_energy_meV_per_atom": 22.9, "vibrational_free_energy_meV_per_atom": {"50 K": 22, "100 K": 17, "200 K": -7, "298 K": -43, "600 K": -198, "1000 K": -462}, "vibrational_entropy_J_per_K_mol_atoms": {"50 K": 5.0, "100 K": 15.4, "200 K": 30.3, "298 K": 39.8, "600 K": 57.0, "1000 K": 69.6}, "isochoric_heat_capacity_J_per_K_mol_atoms": {"50 K": 10.4, "100 K": 19.1, "200 K": 23.2, "298 K": 24.2, "600 K": 24.7, "1000 K": 24.9}, "isochoric_specific_heat_at_298_K_J_per_g_K": 0.214, "mean_on_site_force_constant_N_per_m": {"Sm": 97, "Cu": 87, "Sb": 116}, "rms_displacement_along_one_axis_at_298_K_Å": {"Sm": 0.085, "Cu": 0.089, "Sb": 0.076}, "rms_displacement_along_one_axis_at_0_K_Å": {"Sm": 0.036, "Cu": 0.045, "Sb": 0.035}}, "ground_state": {"method": "r²SCAN", "program": "our DFT code", "energy_above_hull_meV_per_atom": 0, "magnetic_order_without_4f_moments": "none"}, "notes_on_the_results": {"notes": ["The optical frequencies at Γ are without the shift of the longitudinal modes, which takes none above the highest.", "The zone's boundary is listed only where a wave doubles the cell. The softest mode there has 51% of its kinetic energy on Sm, 32% on Sb and 16% on Cu, and moves the atoms mostly across the wavevector. Sm moves furthest.", "The spectrum has no gap wider than 6 cm⁻¹.", "The remaining notes are on the crystal's structure and ground state.", "The ground state's band edges weren't searched for again with spin–orbit coupling, so its gap with that may be too wide.", "Without spin–orbit coupling, a narrow gap in r²SCAN of a compound of Sb, Te, Hg or Tl can be too wide as well as too narrow."]}, "run_times": {"this_property": ["Our DFT code, r²SCAN single point (20 atoms, 6×6×6 k-mesh): 1.9 min on 4 vCPUs (Intel Xeon).", "Our DFT code, r²SCAN single point, 24 runs: from 82 s (20 atoms, 6×6×6 k-mesh) to 15 min (40 atoms, 108 k-points) on 16 vCPUs, summing to 2.2 h.", "Our DFT code, r²SCAN DFPT permittivity and Born charges with their ground state (20 atoms, 5×5×5 k-mesh, 10×10×10 k-mesh for the field's response in a reduced basis): 4.9 min on 16 vCPUs (AMD EPYC).", "phonopy, phonon spectrum and thermal properties from given force constants (20 atoms): 2 s on 4 vCPUs (AMD EPYC).", "phonopy, phonon density of states from given force constants (20 atoms): 2 s on 4 vCPUs (AMD EPYC).", "phonopy, phonon dispersion from given force constants (20 atoms): 2 s on 4 vCPUs (AMD EPYC).", "Together these used 37 vCPU-hours."]}}